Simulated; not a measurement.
{"formula": "CaNiCuSi2", "space_group": "I-4m2", "property": "Bader charges", "method": {"name": "r²SCAN, with Bader's analysis of the density", "program": "our DFT code", "known_error": "In our tests on over 100 crystals, our DFT code's and VASP's mean charges of an element differed by 0.01 e in the median, and by about 0.3 e at most, in perchlorates, where our DFT code's match a calculation with all the electrons."}, "notes": ["A Bader charge is not an oxidation state: in a salt it's usually smaller, and in an alloy it also counts how the atoms share the space.", "Our own script averages the atoms' charges, and gives any maximum of the density on a bond between two like atoms of a non-metal or metalloid to those atoms.", "Electrons between the atoms, as in an electride, count as an atom's unless the density has a maximum there."], "structure": {"cell": {"a": 4.012, "c": 9.668}, "sites": [["Ca", "2a", 0, 0, 0], ["Ni", "2c", 0, 0.5, 0.25], ["Cu", "2d", 0, 0.5, 0.75], ["Si", "4e", 0, 0, 0.3738]], "relaxed_in": "r²SCAN", "starting_structure": "a calculated one from the Open Quantum Materials Database"}, "values": {"mean_charges_e": {"Ca": 1.38, "Ni": -0.49, "Cu": -0.34, "Si": -0.28}, "mean_basin_volumes_Å3": {"Ca": 12.6, "Ni": 15.0, "Cu": 14.5, "Si": 17.8}}, "ground_state": {"method": "r²SCAN", "program": "our DFT code", "energy_above_hull_meV_per_atom": 19, "magnetic_order": "none"}, "run_times": {"this_property": ["Our DFT code, r²SCAN single point with Bader charges (5 atoms, 1,125 k-points): 18 s on 4 vCPUs (AMD EPYC)."]}}